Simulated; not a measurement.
{"material": "amorphous Fe₆₉B₃₁", "nominal_atomic_percent": {"B": 31.0, "Fe": 69.0}, "how_its_cells_were_made": "The learned potential PET-OMat-S 1.0 cooled 4 melts of about 100 atoms (starting temperature 2500 to 2600 K) at 69 to 72 K/ps, with its pressure corrected to DFT's, to 45% of their starting temperature, and then to 300 K in a few ps. VASP, in r²SCAN at one k-point, with collinear spin from a ferromagnetic start, then relaxed each glass's atoms and volume at 0 K. So fast a quench leaves more disorder than a real glass has, and the composition may really crystallise or unmix.", "cell": "Number 1 of 4. One cell's values scatter about the glass's.", "atoms_in_the_cell": {"B": 30, "Fe": 67}, "structure": {"method": "A learned potential's quench, relaxed in r²SCAN by VASP.", "cubic_cell_side_angstrom": 9.822, "positions_angstrom": {"B": [[7.92, 4.88, 0.1], [0.46, 4.4, 1.83], [7.5, 7.98, 3.88], [2.25, 2.24, 4.15], [2.51, 9.28, 5.65], [4.84, 4.37, 6.23], [1.32, 1.3, 1.18], [6.41, 3.61, 2.49], [2.36, 7.25, 8.2], [2.08, 3.89, 9.34], [9.09, 7.99, 0.1], [9.61, 7.36, 5.8], [5.58, 9.5, 8.32], [2.02, 9.81, 0.19], [6.54, 2.51, 8.19], [2.08, 7.41, 1.99], [4.21, 8.47, 3.25], [5.46, 6.54, 8.71], [6.47, 7.13, 5.01], [1.83, 3.14, 1.12], [0.52, 1.17, 7.53], [9.75, 4.51, 3.53], [1.62, 5.0, 6.44], [6.95, 8.84, 2.53], [5.2, 1.24, 5.57], [9.37, 1.28, 1.05], [8.09, 7.1, 6.87], [8.42, 3.94, 6.01], [5.4, 2.25, 1.61], [8.89, 0.2, 7.35]], "Fe": [[9.57, 3.38, 0.23], [3.4, 6.27, 3.16], [0.44, 9.11, 1.83], [6.1, 8.22, 0.24], [3.03, 3.75, 7.37], [8.31, 6.0, 4.37], [7.63, 1.98, 1.91], [8.02, 3.98, 8.07], [5.55, 4.41, 8.18], [4.34, 7.5, 5.12], [3.67, 0.46, 4.28], [5.33, 0.1, 2.09], [1.58, 7.75, 0.11], [5.8, 7.06, 2.91], [8.16, 4.71, 2.12], [6.77, 5.45, 6.34], [0.45, 6.36, 2.5], [9.6, 5.95, 0.13], [5.95, 5.63, 0.81], [2.79, 9.44, 2.02], [6.77, 0.75, 6.92], [8.04, 8.83, 5.83], [9.54, 8.14, 3.89], [1.44, 5.54, 8.37], [5.81, 1.99, 3.71], [7.69, 8.9, 8.48], [3.2, 5.1, 5.14], [0.02, 7.73, 7.93], [6.61, 3.4, 0.31], [1.96, 7.33, 6.26], [2.13, 1.58, 6.23], [3.68, 5.55, 9.34], [4.46, 4.23, 2.17], [5.93, 9.3, 4.53], [0.24, 2.45, 2.71], [8.0, 9.6, 1.02], [0.14, 9.81, 9.28], [3.26, 1.99, 2.28], [3.98, 2.87, 5.05], [2.02, 1.85, 8.97], [2.13, 8.15, 3.94], [6.06, 7.82, 7.04], [1.12, 0.57, 3.93], [4.06, 8.1, 8.65], [4.03, 6.19, 7.1], [4.28, 9.53, 6.64], [4.0, 0.4, 9.74], [7.99, 3.28, 4.08], [2.09, 4.08, 3.17], [8.42, 1.67, 8.79], [0.95, 5.89, 4.7], [8.19, 0.48, 3.77], [2.14, 5.4, 1.12], [4.58, 1.87, 7.64], [8.05, 7.18, 1.75], [8.92, 1.79, 5.92], [7.54, 6.46, 8.73], [4.11, 3.09, 0.02], [6.43, 2.98, 6.07], [2.15, 9.44, 7.87], [0.51, 3.33, 7.6], [6.24, 1.06, 9.68], [9.43, 5.54, 6.77], [0.81, 3.46, 5.2], [5.69, 4.91, 4.18], [0.51, 9.38, 5.95], [4.01, 7.49, 1.18]]}}, "density": {"method": "The volume that VASP's r²SCAN gave after the learned potential's quench.", "known_error": "Against 31 measured amorphous metals it was 3% high on average, and its root-mean-square error in a change was 9%.", "g_per_cm3": 7.13}}